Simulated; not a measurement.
{"formula": "MgRh2Zn2", "space_group": "C2/m", "property": "plasma frequency and Fermi velocity", "method": {"name": "r²SCAN", "program": "The DFT code and BoltzTraP2 26.3.1", "known_error": "In our tests on 28 metals, its plasma frequencies missed the measured ones by 13% in the median and were mostly too high, most of all in the magnets Fe and FeSn, at 1.7 and 2.6 times the measured."}, "notes": ["BoltzTraP2 interpolated the bands from 2295 irreducible k-points. The sums over the Fermi surface are at 300 K, without spin–orbit coupling. The plasma frequency is Drude's, unscreened. All electrons are taken to have one mean free path λ, which isn't calculated. Correlations that make electrons heavier are left out."], "structure": {"cell": {"a": 8.341, "b": 4.017, "c": 5.942, "beta": 134.26}, "sites": [["Mg", "2a", 0, 0, 0], ["Rh", "4i", 0.4337, 0, 0.2234], ["Zn", "4i", 0.1943, 0, 0.622]], "relaxed_in": "r²SCAN", "starting_structure": "a calculated one from the Alexandria database"}, "values": {"plasma_frequency_eV": 4.68, "rms_fermi_velocity_1e5_m_per_s": 5.1, "resistivity_times_mean_free_path_1e-16_ohm_m2": 12.6, "lowest_plasma_frequency_eV": 4.59, "highest_plasma_frequency_eV": 4.81, "resistivity_times_mean_free_path_along_best_axis_1e-16_ohm_m2": 11.0, "resistivity_times_mean_free_path_along_worst_axis_1e-16_ohm_m2": 14.3}, "ground_state": {"method": "r²SCAN", "program": "dft", "energy_above_hull_meV_per_atom": 93, "magnetic_order": "none"}, "notes_on_the_results": {"notes": ["The plasma frequency is 4.81 eV at 3° from a, 4.62 along b and 4.59 at 3° from the normal to the ab plane, with a root mean square of 4.68. On their own k-mesh, these sums have 0.46 states per eV and atom at the Fermi level.", "The resistivity times λ is 11.0 × 10⁻¹⁶ Ω m² at 21° from the normal to the ab plane, 12.8 along b and 14.3 at 2° from [10−1], with a harmonic mean of 12.6."]}, "run_times": {"this_property": ["r²SCAN single point with band energies, 3 runs (5 atoms, 640 k-points): from 19 s (bands at 296 k-points) to 28 s (bands at 320 k-points) on 4 vCPUs (Intel Xeon), summing to 69 s.", "r²SCAN single point with band energies, 2 runs (5 atoms, 640 k-points): 11 s (bands at 779 k-points) and 23 s (bands at 2,295 k-points) on 16 vCPUs.", "BoltzTraP2, band interpolation and Boltzmann transport, 3 runs (5 atoms, 4 bands): from 8 s (296 irreducible k-points) to 36 s (2,295 irreducible k-points) on 4 vCPUs (AMD EPYC), summing to 54 s.", "Together these used 17 vCPU-minutes."]}}